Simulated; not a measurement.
{"subject": "A step of wet etching: the Si–N bond of SiF₂–NH in the ring SiF₂NH(SiH₂NH)₃, attacked in water by HF₂⁻, with 3 further water molecules", "context": "The cluster is a free molecule that stands for one site of silicon nitride, with no lattice to hold it. The etchant is met in buffered and dilute HF. Clusters and etchants are crossed systematically, so this needn't be a workable etch, and one step's rate isn't a film's etch rate.", "cluster_smiles": "F[Si:1]1(F)N[SiH2]N[SiH2]N[SiH2][NH:2]1", "etchant_smiles": "[F-:3].F", "numbered_atoms": "1 is the centre, 2 leaves it, and 3 or an atom like it attacks. Protons on N, O, S and halogens are free to move, so the names are of the starting forms.", "total_charge": -1, "method": {"search": "A learned potential (OrbMol-v2), with a correction for the solvent that we fitted to DFT, searched at random for the complexes, intermediates and saddles, with protons passing directly or by way of the other molecules. It kept only paths on which the named etchant breaks the named bond, though a water may bind the centre too, and which leave the cluster's other bonds whole. So an attack by another of the molecules, on another bond or on a capping group may be faster. Most of that search ran on a quicker network that we taught to copy the potential, which then refined the lowest. All structures are closed shells, so no path by way of radicals, or of the solid's own electrons and holes, was searched.", "structures_and_vibrations": "B3LYP-D4 in PySCF, in a C-PCM continuum of water with SMD's radii (but at least 2 Å for metals), then converged the lowest candidates, followed each saddle downhill to both its ends by relaxations in short steps, and gave the vibrations, by differences of its forces. Its basis is def2-SVP on H to F, and def2-TZVP on heavier atoms without the main groups' f functions, with diffuse functions on N, chalcogens and halogens. Every structure, vibration and energy here is from DFT or beyond. ", "energies": "Final energies are single points by PySCF, in the def2-TZVPD basis with density fitting, in SMD's continuum of water at 25 °C, with SMD18's radii for Br and I and at least 2 Å for each metal. Elements past Kr have def2's scalar-relativistic core potentials, and there is no other relativity, no spin–orbit coupling and no counterpoise correction. The second continuum is C-PCM, with 1.2 times the van der Waals radii (1.32 Å for H, and at least 2.4 Å for metals) and no surface tensions. The values in a vacuum are on the same structures. There most ions with two or more negative charges don't bind their last electrons, which only the basis holds in. CCSD(T) is a composite estimate of its basis limit in a vacuum, with ωB97M-V's solvation energy added: Hartree–Fock in quadruple zeta, MP2's correlation extrapolated from triple and quadruple zeta (both by PySCF), and Psi4's DLPNO-CCSD(T) less its local MP2 in triple zeta, with its normal cut-offs, but for a tight one on pairs and looser ones on triples. The bases are jun-cc-pV(n+d)Z for H, B to F and Al to Cl, cc-pwCVnZ for the d block, and aug-cc-pwCVnZ less its highest diffuse shell for the heavier p block, with core potentials from Cu on. The d block's outer cores and the heavier p block's d shells are correlated, and other cores are frozen. On 14 small reactions of ours, the local approximation was 0.014 eV (0.6% of their mean size) from canonical CCSD(T) on average, and at most 0.04 eV (3%), and bound every complex a little too weakly.", "charges_and_bond_orders": "Charges, Wiberg's bond orders (both in intrinsic atomic orbitals) and frontier levels are ωB97M-V's in SMD. Atoms are numbered by their lines in that point's own structure, and angles are in degrees.", "free_energies": "A free energy adds to each method's energy the zero-point and thermal terms of a rigid rotor and harmonic oscillator, with Grimme's free-rotor entropy for soft modes, at 1 mol/L. Each state is the lowest arrangement that was found for it, with no symmetry number or entropy of conformers, so values are for one bond. Changes of conformer and of hydrogen bonds, the moves of protons away from an intermediate's centre or within the reactants' and products' complexes, and a metal's uptake of water are all taken to be fast.", "barriers_and_rates": "The barrier is the largest rise in free energy along the path, from the separate reactants, their complex, or any intermediate that is reached before that rise's top. B3LYP-D4, with estimated thermal terms, judges which minima off the path are so reached. But where such a minimum seemed deep enough to raise the barrier, and its way in lay within about 30 kJ/mol of that top, ωB97M-V at 25 °C settles it for all methods. Every method's barrier is along the path that is lowest by ωB97M-V, which needn't be its own lowest. Rates are Eyring's, with no tunnelling or recrossing. The continuum is that of pure water at 25 °C at every temperature, which is a rough stand-in for a hot or concentrated bath, and its own entropy is counted in the energy. Bringing molecules together costs a gas's entropy here, so a barrier from the separate reactants probably grows too fast with temperature, by roughly 15 kJ/mol in 100 K, and these rates give no reliable activation energy."}, "known_errors": "These calculations missed their check against measurements, in every method. On 31 measured rates of molecules in water, ωB97M-V's barriers are 13 kJ/mol (17%) off on average, which is over a hundredfold in rate. It orders 49 of 53 clearly different pairs of molecules' rates rightly, but its differences are about as far off as the measured ones are large. Against 19 etch rates of Si, Ge and their compounds, each taken as one site's barrier, it's 27 kJ/mol (30%) off, and orders only 16 of 21 clear pairs rightly, so it doesn't predict selectivities. Its 22 activation energies are 30 kJ/mol (51%) too low on average. No molecule tested an oxidation, fluoride's attack on Si, or any bond of Si or Ge but Si–O, and nothing tested HfO₂, ZrO₂, a low-k film or any III–V compound but AlN. For Si–N bonds, ωB97M-V's barriers are 38 kJ/mol (40%) too low on average against six etch rates of silicon nitride, and they wrongly make it faster than silica in dilute HF. In our own tests, three new searches in place of the one, with an earlier and less thorough way of following them up, moved 102 barriers by 4 kJ/mol (6%) on average, 13 of them by over 10, and by at most 26. Converging and vibrating the structures again in a triple-zeta basis on every atom moved 21 smaller cases' barriers by 1.2 kJ/mol (1.4%) on average, and by at most 4. The forces leave out the grid's response. Adding it, on a finer grid, moved 34 structures' free energies by 0.3 kJ/mol on average (0.4% of a typical barrier), and by at most 3.", "separate_reactants": {"about": "The zero of every level is the cluster alone at 1 mol/L, and the etchant together with its waters at 1 mol/L, each in the continuum. The etchant's waters are arranged as in a further search, for forms with fewer hydrogen bonds, whose softer vibrations lower the free energy. ", "cluster": {"centre": "Si2", "centre's_charge": 1.96, "centre's_neighbours": [{"atoms": "Si2–N10", "group": "NH(Si), which leaves", "length_ang": 1.69, "bond_order": 0.81, "charge": -1.21, "hydrogen_bonds_accepted": 0}, {"atoms": "Si2–F1", "group": "F", "length_ang": 1.61, "bond_order": 0.64, "charge": -0.58, "hydrogen_bonds_accepted": 0, "angle_from_the_leaving_atom": 113}, {"atoms": "Si2–F3", "group": "F", "length_ang": 1.614, "bond_order": 0.61, "charge": -0.58, "hydrogen_bonds_accepted": 0, "angle_from_the_leaving_atom": 106}, {"atoms": "Si2–N4", "group": "NH(Si)", "length_ang": 1.686, "bond_order": 0.83, "charge": -1.21, "hydrogen_bonds_accepted": 0, "angle_from_the_leaving_atom": 114}], "highest_filled_eV": -9.672, "lowest_empty_eV": 0.841}, "etchant_with_its_waters": {"molecules": "HF₂⁻ + 3 H₂O", "highest_filled_eV": -11.33, "imaginary_modes_counted_as_real_per_cm": ["52i"]}}, "mechanism": "associative: the centre takes a new group, and the bond breaks afterwards", "lowest_path_found": [{"point": "the reactants' complex", "molecules": "Si₄H₁₀N₄F₂ + HF₂⁻ + 3 H₂O", "free_energy_at_25_C_kJ_per_mol": {"ωB97M-V": 28.7, "PBE0-D3(BJ)": 23.3, "r²SCAN-D4": 21.1, "LC-ωPBE-D3(BJ)": 32.3, "ωB97M-V in C-PCM": 27.5}, "energy_without_thermal_terms_by_ωB97M-V_kJ_per_mol": -42.1, "centre": "Si2", "centre's_charge": 1.95, "centre's_neighbours": [{"atoms": "Si2–N10", "group": "NH(Si), which leaves", "length_ang": 1.69, "bond_order": 0.82, "charge": -1.21, "hydrogen_bonds_accepted": 0}, {"atoms": "Si2–F1", "group": "F", "length_ang": 1.617, "bond_order": 0.62, "charge": -0.59, "hydrogen_bonds_accepted": 0, "angle_from_the_leaving_atom": 106}, {"atoms": "Si2–F3", "group": "F", "length_ang": 1.616, "bond_order": 0.62, "charge": -0.58, "hydrogen_bonds_accepted": 0, "angle_from_the_leaving_atom": 113}, {"atoms": "Si2–N4", "group": "NH(Si)", "length_ang": 1.68, "bond_order": 0.84, "charge": -1.22, "hydrogen_bonds_accepted": 0, "angle_from_the_leaving_atom": 114}]}, {"point": "saddle 1", "what": "Between the two ends of its descents, Si2–F11 forms.", "unstable_mode_per_cm": "125i", "that_mode_mostly_changes": ["Si2–F11"], "free_energy_at_25_C_kJ_per_mol": {"ωB97M-V": 38.2, "PBE0-D3(BJ)": 44.9, "r²SCAN-D4": 35.1, "LC-ωPBE-D3(BJ)": 47.0, "ωB97M-V in C-PCM": 43.2}, "energy_without_thermal_terms_by_ωB97M-V_kJ_per_mol": -37.3, "centre": "Si2", "centre's_charge": 1.91, "centre's_neighbours": [{"atoms": "Si2–N10", "group": "NH(Si), which leaves", "length_ang": 1.701, "bond_order": 0.79, "charge": -1.19, "hydrogen_bonds_accepted": 0}, {"atoms": "Si2–F1", "group": "F", "length_ang": 1.641, "bond_order": 0.56, "charge": -0.6, "hydrogen_bonds_accepted": 0, "angle_from_the_leaving_atom": 100}, {"atoms": "Si2–F3", "group": "F", "length_ang": 1.616, "bond_order": 0.63, "charge": -0.58, "hydrogen_bonds_accepted": 0, "angle_from_the_leaving_atom": 115}, {"atoms": "Si2–N4", "group": "NH(Si)", "length_ang": 1.702, "bond_order": 0.79, "charge": -1.2, "hydrogen_bonds_accepted": 0, "angle_from_the_leaving_atom": 122}, {"atoms": "Si2–F11", "group": "F", "length_ang": 2.35, "bond_order": 0.16, "charge": -0.59, "hydrogen_bonds_accepted": 3, "angle_from_the_leaving_atom": 82}]}, {"point": "intermediate 1", "what": "an adduct", "molecules": "Si₄H₁₀N₄F₃⁻ + HF + 3 H₂O", "free_energy_at_25_C_kJ_per_mol": {"ωB97M-V": 12.6, "PBE0-D3(BJ)": 15.9, "r²SCAN-D4": 1.7, "LC-ωPBE-D3(BJ)": 20.3, "ωB97M-V in C-PCM": 11.6}, "energy_without_thermal_terms_by_ωB97M-V_kJ_per_mol": -79.3, "centre": "Si2", "centre's_charge": 1.91, "centre's_neighbours": [{"atoms": "Si2–N10", "group": "NH(Si), which leaves", "length_ang": 1.727, "bond_order": 0.75, "charge": -1.19, "hydrogen_bonds_accepted": 0}, {"atoms": "Si2–F1", "group": "F", "length_ang": 1.762, "bond_order": 0.42, "charge": -0.62, "hydrogen_bonds_accepted": 0, "angle_from_the_leaving_atom": 87}, {"atoms": "Si2–F3", "group": "F", "length_ang": 1.711, "bond_order": 0.5, "charge": -0.66, "hydrogen_bonds_accepted": 0, "angle_from_the_leaving_atom": 93}, {"atoms": "Si2–N4", "group": "NH(Si)", "length_ang": 1.748, "bond_order": 0.71, "charge": -1.19, "hydrogen_bonds_accepted": 1, "angle_from_the_leaving_atom": 123}, {"atoms": "Si2–F12", "group": "F", "length_ang": 1.652, "bond_order": 0.58, "charge": -0.61, "hydrogen_bonds_accepted": 0, "angle_from_the_leaving_atom": 119}]}, {"point": "saddle 2", "what": "Between the two ends of its descents, H16 moves from O15 to N4 and H27 moves from F11 to O15.", "unstable_mode_per_cm": "993i", "that_mode_mostly_changes": ["N4–H16", "O15–H16"], "free_energy_at_25_C_kJ_per_mol": {"ωB97M-V": 33.7, "PBE0-D3(BJ)": 30.1, "r²SCAN-D4": 12.9, "LC-ωPBE-D3(BJ)": 36.0, "ωB97M-V in C-PCM": 32.6}, "energy_without_thermal_terms_by_ωB97M-V_kJ_per_mol": -57.0, "centre": "Si2", "centre's_charge": 1.92, "centre's_neighbours": [{"atoms": "Si2–N10", "group": "NH(Si), which leaves", "length_ang": 1.717, "bond_order": 0.78, "charge": -1.19, "hydrogen_bonds_accepted": 0}, {"atoms": "Si2–F1", "group": "F", "length_ang": 1.743, "bond_order": 0.44, "charge": -0.62, "hydrogen_bonds_accepted": 0, "angle_from_the_leaving_atom": 88}, {"atoms": "Si2–F3", "group": "F", "length_ang": 1.704, "bond_order": 0.5, "charge": -0.65, "hydrogen_bonds_accepted": 0, "angle_from_the_leaving_atom": 93}, {"atoms": "Si2–N4", "group": "NH(Si)", "length_ang": 1.799, "bond_order": 0.62, "charge": -1.09, "hydrogen_bonds_accepted": 1, "angle_from_the_leaving_atom": 122}, {"atoms": "Si2–F12", "group": "F", "length_ang": 1.645, "bond_order": 0.6, "charge": -0.6, "hydrogen_bonds_accepted": 0, "angle_from_the_leaving_atom": 123}], "other_changing_bonds": [{"atoms": "N4–H16", "length_ang": 1.335, "bond_order": 0.39}, {"atoms": "F11–H27", "length_ang": 1.406, "bond_order": 0.22}, {"atoms": "O15–H16", "length_ang": 1.195, "bond_order": 0.45}, {"atoms": "O15–H27", "length_ang": 1.045, "bond_order": 0.62}]}, {"point": "intermediate 2", "what": "an adduct", "molecules": "Si₄H₁₁N₄F₃ + F⁻ + 3 H₂O", "free_energy_at_25_C_kJ_per_mol": {"ωB97M-V": 6.6, "PBE0-D3(BJ)": 11.5, "r²SCAN-D4": -3.1, "LC-ωPBE-D3(BJ)": 11.9, "ωB97M-V in C-PCM": 12.0}, "energy_without_thermal_terms_by_ωB97M-V_kJ_per_mol": -91.5, "note": "It's the same molecule as intermediate 3, but for its conformer and any protons away from the centre, with a like group named as the one that leaves. So no saddle need be crossed between them.", "centre": "Si2", "centre's_charge": 1.94, "centre's_neighbours": [{"atoms": "Si2–N10", "group": "NH(Si), which leaves", "length_ang": 1.705, "bond_order": 0.81, "charge": -1.18, "hydrogen_bonds_accepted": 0}, {"atoms": "Si2–F1", "group": "F", "length_ang": 1.734, "bond_order": 0.45, "charge": -0.61, "hydrogen_bonds_accepted": 0, "angle_from_the_leaving_atom": 89}, {"atoms": "Si2–F3", "group": "F", "length_ang": 1.7, "bond_order": 0.51, "charge": -0.62, "hydrogen_bonds_accepted": 1, "angle_from_the_leaving_atom": 94}, {"atoms": "Si2–N4", "group": "NH₂(Si)", "length_ang": 1.842, "bond_order": 0.55, "charge": -0.99, "hydrogen_bonds_accepted": 0, "angle_from_the_leaving_atom": 122}, {"atoms": "Si2–F12", "group": "F", "length_ang": 1.634, "bond_order": 0.61, "charge": -0.59, "hydrogen_bonds_accepted": 0, "angle_from_the_leaving_atom": 126}]}, {"point": "intermediate 3", "what": "an adduct", "molecules": "Si₄H₁₁N₄F₃ + F⁻ + 3 H₂O", "free_energy_at_25_C_kJ_per_mol": {"ωB97M-V": 7.8, "PBE0-D3(BJ)": 12.7, "r²SCAN-D4": 0.1, "LC-ωPBE-D3(BJ)": 12.2, "ωB97M-V in C-PCM": 9.9}, "energy_without_thermal_terms_by_ωB97M-V_kJ_per_mol": -81.7, "note": "It's the same molecule as intermediate 2, but for its conformer and any protons away from the centre, with a like group named as the one that leaves. So no saddle need be crossed between them.", "centre": "Si2", "centre's_charge": 1.94, "centre's_neighbours": [{"atoms": "Si2–N10", "group": "NH₂(Si), which leaves", "length_ang": 1.832, "bond_order": 0.56, "charge": -1.0, "hydrogen_bonds_accepted": 0}, {"atoms": "Si2–F1", "group": "F", "length_ang": 1.637, "bond_order": 0.61, "charge": -0.59, "hydrogen_bonds_accepted": 0, "angle_from_the_leaving_atom": 112}, {"atoms": "Si2–F3", "group": "F", "length_ang": 1.742, "bond_order": 0.44, "charge": -0.61, "hydrogen_bonds_accepted": 0, "angle_from_the_leaving_atom": 88}, {"atoms": "Si2–N4", "group": "NH(Si)", "length_ang": 1.709, "bond_order": 0.81, "charge": -1.19, "hydrogen_bonds_accepted": 0, "angle_from_the_leaving_atom": 123}, {"atoms": "Si2–F11", "group": "F", "length_ang": 1.69, "bond_order": 0.52, "charge": -0.65, "hydrogen_bonds_accepted": 0, "angle_from_the_leaving_atom": 90}]}, {"point": "saddle 3", "what": "Between the two ends of its descents, Si2–O14 forms.", "unstable_mode_per_cm": "87i", "that_mode_mostly_changes": ["Si2–O14"], "free_energy_at_25_C_kJ_per_mol": {"ωB97M-V": 30.2, "PBE0-D3(BJ)": 43.1, "r²SCAN-D4": 25.9, "LC-ωPBE-D3(BJ)": 39.5, "ωB97M-V in C-PCM": 36.6}, "energy_without_thermal_terms_by_ωB97M-V_kJ_per_mol": -56.6, "centre": "Si2", "centre's_charge": 1.92, "centre's_neighbours": [{"atoms": "Si2–N10", "group": "NH₂(Si), which leaves", "length_ang": 1.91, "bond_order": 0.5, "charge": -0.95, "hydrogen_bonds_accepted": 0}, {"atoms": "Si2–F1", "group": "F", "length_ang": 1.685, "bond_order": 0.53, "charge": -0.61, "hydrogen_bonds_accepted": 1, "angle_from_the_leaving_atom": 86}, {"atoms": "Si2–F3", "group": "F", "length_ang": 1.657, "bond_order": 0.58, "charge": -0.61, "hydrogen_bonds_accepted": 0, "angle_from_the_leaving_atom": 146}, {"atoms": "Si2–N4", "group": "NH(Si)", "length_ang": 1.721, "bond_order": 0.75, "charge": -1.21, "hydrogen_bonds_accepted": 0, "angle_from_the_leaving_atom": 106}, {"atoms": "Si2–F11", "group": "F", "length_ang": 1.693, "bond_order": 0.5, "charge": -0.6, "hydrogen_bonds_accepted": 0, "angle_from_the_leaving_atom": 87}, {"atoms": "Si2–O14", "group": "OH₂", "length_ang": 2.698, "bond_order": 0.11, "charge": -0.79, "hydrogen_bonds_accepted": 0, "angle_from_the_leaving_atom": 74}]}, {"point": "intermediate 4", "what": "an adduct", "molecules": "Si₄H₁₃N₄OF₃ + F⁻ + 2 H₂O", "free_energy_at_25_C_kJ_per_mol": {"ωB97M-V": 16.6, "PBE0-D3(BJ)": 25.1, "r²SCAN-D4": 7.7, "LC-ωPBE-D3(BJ)": 19.6, "ωB97M-V in C-PCM": 16.7}, "energy_without_thermal_terms_by_ωB97M-V_kJ_per_mol": -71.2, "note": "It's the same molecule as intermediate 7, but for its conformer and any protons away from the centre, with a like group named as the one that leaves. So no saddle need be crossed between them.", "centre": "Si2", "centre's_charge": 1.88, "centre's_neighbours": [{"atoms": "Si2–N10", "group": "NH₂(Si), which leaves", "length_ang": 1.961, "bond_order": 0.44, "charge": -0.95, "hydrogen_bonds_accepted": 0}, {"atoms": "Si2–F1", "group": "F", "length_ang": 1.704, "bond_order": 0.52, "charge": -0.64, "hydrogen_bonds_accepted": 0, "angle_from_the_leaving_atom": 170}, {"atoms": "Si2–F3", "group": "F", "length_ang": 1.691, "bond_order": 0.51, "charge": -0.65, "hydrogen_bonds_accepted": 0, "angle_from_the_leaving_atom": 88}, {"atoms": "Si2–N4", "group": "NH(Si)", "length_ang": 1.808, "bond_order": 0.63, "charge": -1.17, "hydrogen_bonds_accepted": 1, "angle_from_the_leaving_atom": 95}, {"atoms": "Si2–F11", "group": "F", "length_ang": 1.724, "bond_order": 0.46, "charge": -0.61, "hydrogen_bonds_accepted": 0, "angle_from_the_leaving_atom": 87}, {"atoms": "Si2–O14", "group": "OH₂", "length_ang": 1.868, "bond_order": 0.44, "charge": -0.74, "hydrogen_bonds_accepted": 0, "angle_from_the_leaving_atom": 83}]}, {"point": "saddle 4", "what": "Between the two ends of its descents, Si2–N10 breaks and H29 moves from O14 to F12.", "unstable_mode_per_cm": "95i", "that_mode_mostly_changes": ["Si2–N10"], "free_energy_at_25_C_kJ_per_mol": {"ωB97M-V": 24.1, "PBE0-D3(BJ)": 35.8, "r²SCAN-D4": 18.1, "LC-ωPBE-D3(BJ)": 35.3, "ωB97M-V in C-PCM": 26.0}, "energy_without_thermal_terms_by_ωB97M-V_kJ_per_mol": -59.5, "centre": "Si2", "centre's_charge": 1.93, "centre's_neighbours": [{"atoms": "Si2–N10", "group": "NH₂(Si), which leaves", "length_ang": 2.682, "bond_order": 0.12, "charge": -0.99, "hydrogen_bonds_accepted": 0}, {"atoms": "Si2–F1", "group": "F", "length_ang": 1.659, "bond_order": 0.56, "charge": -0.62, "hydrogen_bonds_accepted": 0, "angle_from_the_leaving_atom": 173}, {"atoms": "Si2–F3", "group": "F", "length_ang": 1.702, "bond_order": 0.5, "charge": -0.62, "hydrogen_bonds_accepted": 1, "angle_from_the_leaving_atom": 85}, {"atoms": "Si2–N4", "group": "NH(Si)", "length_ang": 1.746, "bond_order": 0.73, "charge": -1.19, "hydrogen_bonds_accepted": 0, "angle_from_the_leaving_atom": 83}, {"atoms": "Si2–F11", "group": "F", "length_ang": 1.696, "bond_order": 0.5, "charge": -0.62, "hydrogen_bonds_accepted": 0, "angle_from_the_leaving_atom": 83}, {"atoms": "Si2–O14", "group": "OH", "length_ang": 1.753, "bond_order": 0.57, "charge": -0.79, "hydrogen_bonds_accepted": 1, "angle_from_the_leaving_atom": 77}], "other_changing_bonds": [{"atoms": "F12–H29", "length_ang": 1.06, "bond_order": 0.49}, {"atoms": "O14–H29", "length_ang": 1.31, "bond_order": 0.33}]}, {"point": "the products' complex", "molecules": "Si₄H₁₃N₄OF₄⁻ + 2 H₂O", "free_energy_at_25_C_kJ_per_mol": {"ωB97M-V": -57.7, "PBE0-D3(BJ)": -43.8, "r²SCAN-D4": -63.3, "LC-ωPBE-D3(BJ)": -46.0, "ωB97M-V in C-PCM": -55.2}, "energy_without_thermal_terms_by_ωB97M-V_kJ_per_mol": -153.2, "centre": "Si2", "centre's_charge": 1.95, "centre's_neighbours": [{"atoms": "Si2–N10", "group": "NH₂(Si), which leaves", "length_ang": 4.32, "bond_order": 0, "charge": -1.03, "hydrogen_bonds_accepted": 1}, {"atoms": "Si2–F1", "group": "F", "length_ang": 1.719, "bond_order": 0.47, "charge": -0.62, "hydrogen_bonds_accepted": 1}, {"atoms": "Si2–F3", "group": "F", "length_ang": 1.709, "bond_order": 0.5, "charge": -0.65, "hydrogen_bonds_accepted": 0}, {"atoms": "Si2–N4", "group": "NH₂(Si)", "length_ang": 1.988, "bond_order": 0.41, "charge": -0.94, "hydrogen_bonds_accepted": 0}, {"atoms": "Si2–F11", "group": "F", "length_ang": 1.718, "bond_order": 0.48, "charge": -0.64, "hydrogen_bonds_accepted": 0}, {"atoms": "Si2–F12", "group": "F", "length_ang": 1.694, "bond_order": 0.53, "charge": -0.65, "hydrogen_bonds_accepted": 0}, {"atoms": "Si2–O14", "group": "OH", "length_ang": 1.731, "bond_order": 0.59, "charge": -0.93, "hydrogen_bonds_accepted": 1}]}], "barrier": {"at_25_C_kJ_per_mol": {"ωB97M-V": 38.2, "PBE0-D3(BJ)": 44.9, "r²SCAN-D4": 35.1, "LC-ωPBE-D3(BJ)": 47.0, "ωB97M-V in C-PCM": 43.2}, "range_over_the_methods_kJ_per_mol": 11.9, "that_range_as_percent_of_ωB97M-V's_barrier": 31, "by_ωB97M-V_it_runs": "from the separate reactants to saddle 1", "its_parts_by_ωB97M-V_kJ_per_mol": {"energy_in_a_vacuum": -85.1, "the_continuum": 47.8, "zero_point_energy": 13.0, "thermal_enthalpy": -3.7, "minus_T_times_entropy": 66.2}, "the_same_rise_by_the_structures'_B3LYP-D4_kJ_per_mol": 49.5}, "rates": [{"celsius": 25, "barrier_by_ωB97M-V_kJ_per_mol": 38.2, "log10_of_the_rate_per_second_with_1_mol_per_L_of_etchant": {"ωB97M-V": 6.1, "PBE0-D3(BJ)": 4.9, "r²SCAN-D4": 6.6, "LC-ωPBE-D3(BJ)": 4.6, "ωB97M-V in C-PCM": 5.2}, "log10_of_the_dilute_rate_constant_from_the_separate_reactants_by_ωB97M-V_L_per_mol_s": 6.1}, {"celsius": 80, "barrier_by_ωB97M-V_kJ_per_mol": 50.1, "log10_of_the_rate_per_second_with_1_mol_per_L_of_etchant": {"ωB97M-V": 5.5, "PBE0-D3(BJ)": 4.5, "r²SCAN-D4": 5.9, "LC-ωPBE-D3(BJ)": 4.2, "ωB97M-V in C-PCM": 4.7}}], "another_path": {"mechanism": "associative: the centre takes a new group, and the bond breaks afterwards", "points": ["the reactants' complex", "saddle 1", "intermediate 1", "saddle 2", "intermediate 2", {"point": "saddle 5", "what": "Between the two ends of its descents, Si2–F11 forms.", "unstable_mode_per_cm": "91i", "that_mode_mostly_changes": ["Si2–F11"], "free_energy_at_25_C_kJ_per_mol": {"ωB97M-V": 28.3, "PBE0-D3(BJ)": 40.0, "r²SCAN-D4": 22.7, "LC-ωPBE-D3(BJ)": 35.6, "ωB97M-V in C-PCM": 36.5}, "energy_without_thermal_terms_by_ωB97M-V_kJ_per_mol": -53.5, "centre": "Si2", "centre's_charge": 1.93, "centre's_neighbours": [{"atoms": "Si2–N10", "group": "NH(Si), which leaves", "length_ang": 1.73, "bond_order": 0.72, "charge": -1.2, "hydrogen_bonds_accepted": 0}, {"atoms": "Si2–F1", "group": "F", "length_ang": 1.678, "bond_order": 0.53, "charge": -0.63, "hydrogen_bonds_accepted": 0, "angle_from_the_leaving_atom": 98}, {"atoms": "Si2–F3", "group": "F", "length_ang": 1.656, "bond_order": 0.58, "charge": -0.6, "hydrogen_bonds_accepted": 0, "angle_from_the_leaving_atom": 108}, {"atoms": "Si2–N4", "group": "NH₂(Si)", "length_ang": 1.911, "bond_order": 0.49, "charge": -0.94, "hydrogen_bonds_accepted": 0, "angle_from_the_leaving_atom": 106}, {"atoms": "Si2–F11", "group": "F", "length_ang": 2.633, "bond_order": 0.11, "charge": -0.65, "hydrogen_bonds_accepted": 3, "angle_from_the_leaving_atom": 178}, {"atoms": "Si2–F12", "group": "F", "length_ang": 1.685, "bond_order": 0.52, "charge": -0.62, "hydrogen_bonds_accepted": 0, "angle_from_the_leaving_atom": 97}]}, {"point": "intermediate 5", "what": "an adduct", "molecules": "Si₄H₁₁N₄F₄⁻ + 3 H₂O", "free_energy_at_25_C_kJ_per_mol": {"ωB97M-V": -24.2, "PBE0-D3(BJ)": -8.0, "r²SCAN-D4": -27.9, "LC-ωPBE-D3(BJ)": -14.1, "ωB97M-V in C-PCM": -17.0}, "energy_without_thermal_terms_by_ωB97M-V_kJ_per_mol": -118.5, "note": "It's the same molecule as intermediate 6, but for its conformer and any protons away from the centre, with a like group named as the one that leaves. So no saddle need be crossed between them.", "centre": "Si2", "centre's_charge": 1.9, "centre's_neighbours": [{"atoms": "Si2–N10", "group": "NH(Si), which leaves", "length_ang": 1.811, "bond_order": 0.62, "charge": -1.18, "hydrogen_bonds_accepted": 1}, {"atoms": "Si2–F1", "group": "F", "length_ang": 1.694, "bond_order": 0.51, "charge": -0.65, "hydrogen_bonds_accepted": 0, "angle_from_the_leaving_atom": 93}, {"atoms": "Si2–F3", "group": "F", "length_ang": 1.727, "bond_order": 0.45, "charge": -0.61, "hydrogen_bonds_accepted": 0, "angle_from_the_leaving_atom": 89}, {"atoms": "Si2–N4", "group": "NH₂(Si)", "length_ang": 1.977, "bond_order": 0.42, "charge": -0.94, "hydrogen_bonds_accepted": 0, "angle_from_the_leaving_atom": 94}, {"atoms": "Si2–F11", "group": "F", "length_ang": 1.732, "bond_order": 0.48, "charge": -0.62, "hydrogen_bonds_accepted": 1, "angle_from_the_leaving_atom": 177}, {"atoms": "Si2–F12", "group": "F", "length_ang": 1.723, "bond_order": 0.49, "charge": -0.61, "hydrogen_bonds_accepted": 1, "angle_from_the_leaving_atom": 94}]}, {"point": "intermediate 6", "what": "an adduct", "molecules": "Si₄H₁₁N₄F₄⁻ + 3 H₂O", "free_energy_at_25_C_kJ_per_mol": {"ωB97M-V": -20.2, "PBE0-D3(BJ)": -6.8, "r²SCAN-D4": -24.8, "LC-ωPBE-D3(BJ)": -11.6, "ωB97M-V in C-PCM": -14.9}, "energy_without_thermal_terms_by_ωB97M-V_kJ_per_mol": -116.5, "note": "It's the same molecule as intermediate 5, but for its conformer and any protons away from the centre, with a like group named as the one that leaves. So no saddle need be crossed between them.", "centre": "Si2", "centre's_charge": 1.92, "centre's_neighbours": [{"atoms": "Si2–N10", "group": "NH₂(Si), which leaves", "length_ang": 1.992, "bond_order": 0.41, "charge": -0.93, "hydrogen_bonds_accepted": 0}, {"atoms": "Si2–F1", "group": "F", "length_ang": 1.72, "bond_order": 0.48, "charge": -0.62, "hydrogen_bonds_accepted": 1, "angle_from_the_leaving_atom": 87}, {"atoms": "Si2–F3", "group": "F", "length_ang": 1.729, "bond_order": 0.45, "charge": -0.61, "hydrogen_bonds_accepted": 0, "angle_from_the_leaving_atom": 88}, {"atoms": "Si2–N4", "group": "NH(Si)", "length_ang": 1.82, "bond_order": 0.61, "charge": -1.18, "hydrogen_bonds_accepted": 1, "angle_from_the_leaving_atom": 93}, {"atoms": "Si2–F11", "group": "F", "length_ang": 1.699, "bond_order": 0.52, "charge": -0.64, "hydrogen_bonds_accepted": 0, "angle_from_the_leaving_atom": 172}, {"atoms": "Si2–F12", "group": "F", "length_ang": 1.712, "bond_order": 0.51, "charge": -0.65, "hydrogen_bonds_accepted": 0, "angle_from_the_leaving_atom": 84}]}, {"point": "saddle 6", "what": "Between the two ends of its descents, Si2–N10 breaks.", "unstable_mode_per_cm": "88i", "that_mode_mostly_changes": ["Si2–N10"], "free_energy_at_25_C_kJ_per_mol": {"ωB97M-V": -4.3, "PBE0-D3(BJ)": 11.6, "r²SCAN-D4": -7.6, "LC-ωPBE-D3(BJ)": 11.7, "ωB97M-V in C-PCM": 3.5}, "energy_without_thermal_terms_by_ωB97M-V_kJ_per_mol": -90.8, "centre": "Si2", "centre's_charge": 1.96, "centre's_neighbours": [{"atoms": "Si2–N10", "group": "NH₂(Si), which leaves", "length_ang": 2.681, "bond_order": 0.13, "charge": -0.99, "hydrogen_bonds_accepted": 0}, {"atoms": "Si2–F1", "group": "F", "length_ang": 1.709, "bond_order": 0.49, "charge": -0.6, "hydrogen_bonds_accepted": 1, "angle_from_the_leaving_atom": 90}, {"atoms": "Si2–F3", "group": "F", "length_ang": 1.685, "bond_order": 0.54, "charge": -0.6, "hydrogen_bonds_accepted": 1, "angle_from_the_leaving_atom": 73}, {"atoms": "Si2–N4", "group": "NH(Si)", "length_ang": 1.741, "bond_order": 0.73, "charge": -1.19, "hydrogen_bonds_accepted": 0, "angle_from_the_leaving_atom": 86}, {"atoms": "Si2–F11", "group": "F", "length_ang": 1.704, "bond_order": 0.5, "charge": -0.61, "hydrogen_bonds_accepted": 1, "angle_from_the_leaving_atom": 80}, {"atoms": "Si2–F12", "group": "F", "length_ang": 1.654, "bond_order": 0.56, "charge": -0.62, "hydrogen_bonds_accepted": 0, "angle_from_the_leaving_atom": 168}], "other_imaginary_modes_counted_as_real_per_cm": ["34i"]}, "the products' complex"], "barrier_at_25_C_kJ_per_mol": {"ωB97M-V": 38.2, "PBE0-D3(BJ)": 44.9, "r²SCAN-D4": 35.1, "LC-ωPBE-D3(BJ)": 47.0, "ωB97M-V in C-PCM": 43.2}}, "other_minima": [{"point": "intermediate 7", "what": "an adduct", "molecules": "Si₄H₁₃N₄OF₃ + F⁻ + 2 H₂O", "energy_without_thermal_terms_by_ωB97M-V_kJ_per_mol": -71.7, "note": "It's the same molecule as intermediate 4, but for its conformer and any protons away from the centre, with a like group named as the one that leaves. So no saddle need be crossed between them.", "centre": "Si2", "centre's_charge": 1.89, "centre's_neighbours": [{"atoms": "Si2–N10", "group": "NH(Si), which leaves", "length_ang": 1.799, "bond_order": 0.63, "charge": -1.2, "hydrogen_bonds_accepted": 0}, {"atoms": "Si2–F1", "group": "F", "length_ang": 1.719, "bond_order": 0.49, "charge": -0.62, "hydrogen_bonds_accepted": 1, "angle_from_the_leaving_atom": 175}, {"atoms": "Si2–F3", "group": "F", "length_ang": 1.699, "bond_order": 0.51, "charge": -0.65, "hydrogen_bonds_accepted": 0, "angle_from_the_leaving_atom": 93}, {"atoms": "Si2–N4", "group": "NH₂(Si)", "length_ang": 1.992, "bond_order": 0.42, "charge": -0.95, "hydrogen_bonds_accepted": 0, "angle_from_the_leaving_atom": 93}, {"atoms": "Si2–F11", "group": "F", "length_ang": 1.699, "bond_order": 0.52, "charge": -0.64, "hydrogen_bonds_accepted": 0, "angle_from_the_leaving_atom": 95}, {"atoms": "Si2–O14", "group": "OH₂", "length_ang": 1.852, "bond_order": 0.43, "charge": -0.72, "hydrogen_bonds_accepted": 0, "angle_from_the_leaving_atom": 90}]}], "net_reaction": {"about": "That bond's reaction with the neutral reagent, between separate molecules in the continuum with no explicit water, each at 1 mol/L but for water, which is pure. Against eight measured equilibria, ωB97M-V's net reactions are 28 kJ/mol (109%) too favourable for the four in which HF replaces a borate's OH, and 6 (47%) off on average for the rest. Against the NBS tables (Wagman et al., J. Phys. Chem. Ref. Data 11, Suppl. 2, 1982), ωB97M-V in SMD hydrates a lone HF 14 kJ/mol (43%) too weakly, and a water 4 kJ/mol (16%) too strongly, which by itself makes the side with HF too high.", "smiles": "F + F[Si]1(F)N[SiH2]N[SiH2]N[SiH2]N1 >> N[SiH2]N[SiH2]N[SiH2]N[Si](F)(F)F", "free_energy_at_25_C_kJ_per_mol": {"ωB97M-V": -29.4, "PBE0-D3(BJ)": -31.0, "r²SCAN-D4": -39.2, "LC-ωPBE-D3(BJ)": -25.0, "CCSD(T)": -30.3, "ωB97M-V in C-PCM": -30.2}, "energy_without_thermal_terms_by_ωB97M-V_kJ_per_mol": -66.0}, "other_saddles_or_held_points": {"about": "These are the structures' own B3LYP-D4 energies, with no thermal terms, above the reactants' complex. None is on the paths above.", "list": [{"between": ["the products' complex", "an adduct"], "is_a_saddle": true, "energy_kJ_per_mol": -19.2, "changing_bonds_ang": ["Si–N 3.02"]}, {"between": ["an adduct", "an adduct"], "is_a_saddle": true, "energy_kJ_per_mol": -0.1, "changing_bonds_ang": ["N–H 1.35", "F–H 1.12", "O–H 1.17", "O–H 1.23"]}, {"between": ["intermediate 7", "an adduct"], "is_a_saddle": true, "energy_kJ_per_mol": 2.1, "changing_bonds_ang": ["F–H 1.26", "O–H 1.11", "O–H 1.12", "O–H 1.31"]}, {"between": ["intermediate 7", "intermediate 2"], "is_a_saddle": true, "energy_kJ_per_mol": 4.5, "changing_bonds_ang": ["Si–O 2.55"]}, {"between": ["intermediate 4", "an adduct"], "is_a_saddle": true, "energy_kJ_per_mol": 12.0, "changing_bonds_ang": ["F–H 1.16", "O–H 1.21", "O–H 1.19", "O–H 1.21"]}]}, "starts_in_the_search": 9548, "series": ["SiF₂ in a ring of NH and SiH₂, in which what changes is the ring's size", "SiF₂–NH in the ring SiF₂NH(SiH₂NH)₃ with each etchant"], "structures_ang": {"the separate cluster": ["F -1.476 -1.004 3.142", "Si -0.852 -0.326 1.822", "F -0.128 0.993 2.407", "N -2.122 0.031 0.770", "Si -1.997 0.249 -0.961", "N -0.626 1.196 -1.399", "Si 0.974 0.657 -1.783", "N 2.037 0.453 -0.430", "Si 2.022 -0.828 0.722", "N 0.377 -1.250 1.121", "H -3.028 0.258 1.185", "H -1.827 -1.055 -1.640", "H -3.265 0.894 -1.367", "H -0.692 2.186 -1.148", "H 1.612 1.648 -2.679", "H 0.802 -0.659 -2.440", "H 2.698 1.211 -0.256", "H 2.790 -0.371 1.902", "H 2.599 -2.091 0.201", "H 0.103 -2.193 0.833"], "the reactants' complex": ["F -2.036 2.707 2.124", "Si -0.818 1.782 1.599", "F -0.240 1.196 2.989", "N -1.319 0.473 0.672", "Si -1.489 0.331 -1.055", "N -0.030 -0.059 -1.880", "Si 1.015 0.974 -2.774", "N 1.423 2.378 -1.845", "Si 1.678 2.491 -0.146", "N 0.258 2.822 0.814", "F 0.083 -2.233 3.229", "F -1.911 -1.939 2.140", "O 0.810 -2.816 -0.935", "O -1.788 -3.430 -0.068", "O 1.936 -1.660 1.354", "H -1.564 -0.380 1.200", "H -2.502 -0.726 -1.271", "H -1.948 1.631 -1.598", "H 0.325 -1.009 -1.703", "H 0.414 1.491 -4.031", "H 2.195 0.143 -3.126", "H 1.457 3.258 -2.363", "H 2.199 1.186 0.318", "H 2.626 3.596 0.116", "H 0.067 3.818 0.952", "H -1.880 -2.878 0.747", "H 1.224 -2.425 -0.132", "H -0.873 -2.096 2.725", "H -2.410 -3.039 -0.700", "H -0.100 -3.056 -0.649", "H 1.918 -0.700 1.224", "H 1.280 -1.831 2.068"], "saddle 1": ["F 1.024 -2.339 -0.973", "Si 1.126 -1.073 0.065", "F 2.170 -1.715 1.118", "N 1.787 0.112 -0.962", "Si 1.730 0.188 -2.690", "N 0.148 -0.163 -3.287", "Si -1.411 0.126 -2.594", "N -2.111 -1.193 -1.722", "Si -1.896 -1.718 -0.088", "N -0.484 -1.006 0.608", "F 1.379 0.663 1.628", "F 3.622 1.285 2.127", "O 0.192 -0.022 3.944", "O -0.434 2.518 0.917", "O -2.086 1.311 2.889", "H 2.056 0.983 -0.508", "H 2.642 -0.777 -3.354", "H 2.192 1.563 -3.012", "H 0.138 -0.746 -4.127", "H -2.352 0.440 -3.696", "H -1.257 1.280 -1.680", "H -2.678 -1.819 -2.299", "H -3.015 -1.303 0.797", "H -1.846 -3.202 -0.097", "H -0.682 -0.323 1.337", "H 2.686 1.021 1.914", "H 0.697 0.187 3.125", "H 0.100 -0.986 3.937", "H -0.739 2.238 0.040", "H 0.287 1.884 1.138", "H -1.611 1.785 2.173", "H -1.374 0.801 3.331"], "intermediate 1": ["F 0.893 -0.677 -2.205", "Si 0.268 0.969 -2.123", "F -0.339 2.568 -2.109", "N 1.560 1.377 -1.018", "Si 2.652 0.211 -0.334", "N 1.829 -0.975 0.614", "Si 1.001 -2.403 0.127", "N -0.709 -2.183 -0.148", "Si -1.574 -1.387 -1.447", "N -1.237 0.289 -1.617", "F 0.675 0.678 3.030", "F 0.583 1.110 -3.738", "O -1.635 -0.687 2.172", "O -2.485 1.700 1.135", "O 0.144 2.271 1.338", "H 0.568 1.949 0.501", "H 3.546 0.984 0.567", "H 3.487 -0.489 -1.337", "H 1.567 -0.638 1.546", "H 1.718 -2.970 -1.038", "H 1.050 -3.389 1.239", "H -1.240 -2.985 0.205", "H -1.373 -2.114 -2.725", "H -3.011 -1.514 -1.083", "H -0.839 2.170 1.206", "H -1.961 0.937 -1.316", "H 0.460 1.403 2.293", "H -1.297 -1.182 1.388", "H -0.831 -0.323 2.591", "H -2.306 0.800 1.513", "H -3.034 2.150 1.796", "H 1.868 2.350 -1.026"], "saddle 2": ["F 0.889 -0.603 -2.181", "Si 0.181 0.982 -2.026", "F -0.481 2.549 -1.928", "N 1.435 1.426 -0.815", "Si 2.597 0.214 -0.221", "N 1.763 -0.991 0.665", "Si 0.995 -2.439 0.137", "N -0.714 -2.258 -0.158", "Si -1.580 -1.468 -1.452", "N -1.289 0.227 -1.561", "F 0.680 0.481 2.916", "F 0.597 1.264 -3.593", "O -1.593 -0.601 2.146", "O -2.408 1.774 1.088", "O 0.247 2.238 1.266", "H 0.779 1.853 0.267", "H 3.475 0.978 0.699", "H 3.412 -0.364 -1.306", "H 1.438 -0.639 1.580", "H 1.744 -2.940 -1.038", "H 1.065 -3.451 1.222", "H -1.245 -3.048 0.221", "H -1.317 -2.135 -2.751", "H -3.019 -1.647 -1.129", "H -0.741 2.192 1.142", "H -2.035 0.839 -1.238", "H 0.451 1.528 2.005", "H -1.311 -1.152 1.383", "H -0.740 -0.236 2.506", "H -2.236 0.875 1.476", "H -2.930 2.244 1.756", "H 1.891 2.309 -1.078"], "intermediate 2": ["F 0.905 -0.556 -2.007", "Si 0.309 1.035 -1.660", "F -0.180 2.626 -1.316", "N 1.639 1.191 -0.396", "Si 2.797 -0.192 -0.134", "N 1.990 -1.549 0.508", "Si 0.955 -2.752 -0.196", "N -0.724 -2.306 -0.244", "Si -1.616 -1.322 -1.373", "N -1.213 0.359 -1.292", "F 0.568 1.532 1.952", "F 0.805 1.507 -3.144", "O -0.993 -0.558 2.187", "O -3.189 1.099 1.585", "O -1.321 3.189 1.218", "H 1.174 1.370 0.564", "H 3.732 0.331 0.885", "H 3.490 -0.435 -1.409", "H 2.019 -1.587 1.530", "H 1.485 -3.095 -1.531", "H 1.015 -3.935 0.695", "H -1.320 -2.971 0.254", "H -1.440 -1.826 -2.756", "H -3.043 -1.450 -0.992", "H -1.121 3.206 0.266", "H -1.925 0.984 -0.917", "H -0.600 2.602 1.575", "H -0.839 -1.098 1.386", "H -0.363 0.207 2.107", "H -2.505 0.426 1.803", "H -2.649 1.904 1.419", "H 2.159 2.064 -0.568"], "intermediate 3": ["F -2.070 1.719 -1.872", "Si -0.748 1.276 -1.013", "F -0.580 -0.104 -2.061", "N 0.856 1.718 -1.402", "Si 1.918 0.836 -2.446", "N 2.294 -0.761 -1.868", "Si 1.324 -2.197 -1.762", "N 0.323 -2.294 -0.348", "Si -1.221 -1.668 0.030", "N -1.169 0.115 0.340", "F -0.972 2.575 0.046", "F 0.481 0.460 2.356", "O -3.433 0.893 1.943", "O -1.485 1.244 3.834", "O 2.726 -0.106 1.114", "H 1.245 2.526 -0.920", "H 1.362 0.773 -3.819", "H 3.204 1.576 -2.483", "H 3.298 -0.952 -1.834", "H 2.291 -3.316 -1.663", "H 0.468 -2.369 -2.954", "H 0.803 -2.692 0.462", "H -2.244 -1.906 -1.002", "H -1.644 -2.240 1.327", "H -2.066 0.420 0.784", "H -0.471 0.278 1.137", "H -3.786 1.766 1.717", "H -2.796 1.058 2.685", "H -1.562 0.641 4.587", "H -0.690 0.925 3.316", "H 2.471 -0.300 0.193", "H 1.875 0.107 1.577"], "saddle 3": ["F 1.978 -0.866 1.493", "Si 0.539 -1.240 0.700", "F 0.146 -2.277 1.932", "N 1.199 -2.160 -0.597", "Si 0.316 -3.079 -1.759", "N -0.493 -2.163 -2.989", "Si -1.734 -0.973 -2.840", "N -1.209 0.584 -2.268", "Si -0.927 1.270 -0.730", "N 0.535 0.574 0.102", "F -1.063 -1.318 0.157", "F 0.669 2.418 2.193", "O -1.112 4.303 1.883", "O -0.589 0.199 2.684", "O 3.049 1.448 2.784", "H 2.215 -2.200 -0.659", "H 1.286 -3.961 -2.452", "H -0.712 -3.889 -1.066", "H 0.043 -2.083 -3.857", "H -2.274 -0.735 -4.200", "H -2.783 -1.480 -1.933", "H -0.879 1.190 -3.023", "H -0.570 2.689 -0.939", "H -2.042 1.144 0.220", "H 1.346 0.659 -0.526", "H 0.749 1.228 0.886", "H -0.442 3.577 1.994", "H -1.933 3.846 1.650", "H -0.143 1.085 2.685", "H -0.250 -0.261 3.465", "H 2.898 0.567 2.401", "H 2.188 1.903 2.609"], "intermediate 4": ["F -0.183 -1.867 2.409", "Si 0.181 -0.610 1.318", "F 1.653 -0.275 2.078", "N 0.944 -1.679 0.075", "Si 0.008 -2.800 -0.853", "N -0.773 -2.077 -2.222", "Si -1.932 -0.805 -2.339", "N -1.339 0.801 -2.034", "Si -1.000 1.697 -0.617", "N 0.415 1.039 0.283", "F -1.345 -0.790 0.537", "F 0.424 2.019 3.980", "O 2.261 -0.166 -1.888", "O -0.681 0.522 2.527", "O 1.526 3.272 1.956", "H 1.814 -2.089 0.420", "H 0.947 -3.816 -1.402", "H -1.018 -3.509 -0.048", "H -0.265 -2.231 -3.096", "H -2.384 -0.785 -3.753", "H -3.074 -1.078 -1.443", "H -0.996 1.262 -2.880", "H -0.593 3.056 -1.047", "H -2.126 1.788 0.326", "H 1.172 0.876 -0.396", "H 0.791 1.779 0.905", "H 1.622 -0.041 -2.606", "H 1.789 -0.760 -1.238", "H -1.365 0.062 3.037", "H -0.134 1.206 3.229", "H 2.485 3.148 1.999", "H 1.175 2.850 2.783"], "saddle 4": ["F 0.050 -2.632 2.399", "Si 0.156 -1.368 1.331", "F 1.598 -0.731 1.974", "N 1.013 -2.043 -0.032", "Si 0.365 -2.714 -1.471", "N -0.390 -1.609 -2.576", "Si -1.983 -0.962 -2.565", "N -2.061 0.666 -1.977", "Si -1.410 1.493 -0.613", "N 0.140 0.830 -0.207", "F -1.334 -1.652 0.572", "F 0.180 1.815 3.288", "O 1.740 3.364 1.701", "O -0.660 -0.186 2.337", "O 3.379 1.186 0.984", "H 2.025 -1.930 -0.014", "H 1.512 -3.323 -2.195", "H -0.645 -3.756 -1.173", "H 0.269 -1.097 -3.168", "H -2.536 -0.872 -3.942", "H -2.811 -1.912 -1.786", "H -2.602 1.282 -2.588", "H -1.380 2.939 -0.975", "H -2.251 1.389 0.611", "H 0.720 0.546 -0.996", "H 0.709 1.395 0.423", "H 1.115 2.852 2.262", "H 1.199 3.710 0.976", "H -0.169 0.916 2.848", "H -1.590 -0.053 2.103", "H 2.799 0.463 1.289", "H 2.857 1.995 1.181"], "the products' complex": ["F 2.655 1.130 1.057", "Si 1.773 1.878 -0.216", "F 3.156 1.775 -1.215", "N 1.359 0.055 -0.890", "Si 0.293 -0.070 -2.334", "N -1.257 0.590 -2.051", "Si -2.695 -0.278 -1.619", "N -2.622 -1.114 -0.110", "Si -2.648 -0.448 1.482", "N -1.060 -0.350 2.166", "F 0.884 2.520 -1.538", "F 2.250 3.423 0.289", "O 3.151 -1.411 1.839", "O 0.358 1.838 0.781", "O 0.602 -2.396 1.112", "H 2.259 -0.393 -1.098", "H 0.092 -1.517 -2.580", "H 1.041 0.535 -3.450", "H -1.283 1.602 -1.911", "H -2.960 -1.311 -2.647", "H -3.773 0.736 -1.570", "H -2.325 -2.090 -0.176", "H -3.305 0.876 1.322", "H -3.437 -1.296 2.410", "H 3.869 -1.759 1.289", "H -1.002 -0.359 3.185", "H -0.395 2.273 0.362", "H 3.022 -0.488 1.532", "H 0.000 -1.728 1.530", "H 0.960 -0.506 -0.126", "H 1.504 -2.123 1.386", "H -0.465 0.405 1.790"], "saddle 5": ["F 0.818 2.176 0.472", "Si -0.144 1.064 -0.338", "F -1.193 2.275 -0.755", "N 0.388 -0.173 1.019", "Si 1.898 -1.158 0.774", "N 1.633 -2.442 -0.315", "Si 1.896 -2.497 -2.033", "N 0.701 -1.734 -3.009", "Si 0.564 -0.016 -3.172", "N 0.905 0.787 -1.686", "F -1.707 1.417 1.752", "F -1.310 -0.075 -0.763", "O 0.061 1.376 3.623", "O -3.044 -0.814 1.519", "O -3.066 3.615 1.448", "H -0.389 -0.824 1.185", "H 2.193 -1.673 2.128", "H 2.940 -0.239 0.291", "H 1.140 -3.248 0.077", "H 3.170 -1.780 -2.275", "H 1.979 -3.926 -2.407", "H -0.093 -2.298 -3.315", "H 1.574 0.506 -4.131", "H -0.792 0.256 -3.708", "H -3.504 3.745 2.301", "H 1.732 1.383 -1.708", "H -2.543 2.774 1.555", "H -0.706 1.444 2.989", "H -0.226 0.743 4.298", "H -2.571 0.050 1.655", "H -2.786 -1.057 0.617", "H 0.482 0.343 1.911"], "intermediate 5": ["F 0.517 3.096 0.206", "Si 0.049 1.494 0.501", "F -0.505 -0.129 0.701", "N -0.721 1.434 -1.319", "Si -1.813 0.052 -1.717", "N -0.945 -1.398 -1.969", "Si -0.065 -2.476 -0.925", "N 1.548 -2.007 -0.534", "Si 2.173 -0.740 0.472", "N 1.660 0.841 -0.008", "F -1.531 2.042 0.952", "F 0.478 1.606 2.166", "O -0.441 -0.152 4.012", "O 1.906 0.768 -2.800", "O -2.934 0.660 2.889", "H 0.041 1.462 -2.010", "H -2.829 -0.018 -0.655", "H -2.450 0.413 -3.006", "H -0.813 -1.611 -2.960", "H 0.055 -3.741 -1.693", "H -0.850 -2.704 0.305", "H 2.236 -2.362 -1.200", "H 3.653 -0.793 0.323", "H 1.846 -1.052 1.887", "H -2.167 0.283 3.369", "H 2.398 1.540 0.094", "H -2.510 1.154 2.158", "H -0.184 -1.048 3.745", "H -0.035 0.433 3.334", "H 1.602 -0.111 -3.073", "H 1.862 0.744 -1.802", "H -1.230 2.317 -1.444"], "intermediate 6": ["F -0.554 2.671 0.975", "Si -0.940 1.050 1.400", "F -1.186 -0.616 1.791", "N -1.530 0.695 -0.285", "Si -2.619 -0.623 -0.565", "N -1.819 -2.151 -0.761", "Si -0.696 -3.002 0.232", "N 0.881 -2.283 0.384", "Si 1.531 -1.068 1.393", "N 0.943 0.579 0.954", "F -2.469 1.506 1.983", "F -0.305 1.307 2.968", "O 0.385 0.162 -2.233", "O 2.548 1.819 -2.057", "O 1.609 3.811 -0.327", "H -0.302 0.339 -1.520", "H -3.658 -0.754 0.488", "H -3.314 -0.366 -1.856", "H -1.815 -2.476 -1.729", "H -0.467 -4.303 -0.446", "H -1.247 -3.230 1.583", "H 1.530 -2.586 -0.345", "H 2.995 -1.040 1.163", "H 1.248 -1.249 2.826", "H 1.944 3.103 -0.922", "H 1.525 1.277 1.431", "H 0.847 3.406 0.131", "H 0.638 -0.765 -2.102", "H 1.788 1.189 -2.145", "H 3.244 1.308 -1.616", "H 1.107 0.740 -0.045", "H -1.841 1.550 -0.750"], "saddle 6": ["F -0.428 1.540 1.220", "Si -1.309 0.105 1.511", "F -2.536 0.765 0.564", "N 0.170 -0.731 1.894", "Si 1.695 -0.060 2.311", "N 2.602 0.666 1.020", "Si 3.151 -0.132 -0.399", "N 1.906 -0.329 -1.607", "Si 0.586 -1.455 -1.546", "N -0.871 -0.673 -1.017", "F -2.180 -1.359 1.487", "F -1.915 0.617 2.963", "O -4.246 -1.995 -0.237", "O 0.597 2.356 -1.199", "O -2.201 2.484 -1.677", "H 0.096 -1.743 1.969", "H 1.575 0.994 3.348", "H 2.496 -1.197 2.834", "H 2.440 1.669 0.914", "H 4.234 0.636 -1.055", "H 3.639 -1.460 0.051", "H 2.227 -0.137 -2.559", "H 0.862 -2.547 -0.585", "H 0.460 -2.033 -2.911", "H -2.426 1.951 -0.893", "H -1.684 -1.291 -0.985", "H -1.219 2.490 -1.664", "H -4.369 -1.223 -0.809", "H -3.537 -1.725 0.382", "H 1.013 1.514 -1.479", "H 0.306 2.155 -0.286", "H -1.137 0.148 -1.562"], "intermediate 7": ["F 1.342 -1.150 -2.017", "Si 1.433 -0.923 -0.315", "F 3.112 -0.681 -0.423", "N 1.212 1.002 -0.777", "Si 0.610 2.231 0.386", "N -0.978 1.878 0.918", "Si -1.476 1.110 2.384", "N -1.188 -0.608 2.375", "Si 0.415 -1.247 2.675", "N 1.406 -0.590 1.453", "F 1.602 -2.606 -0.152", "F -1.973 -0.827 -2.134", "O -0.483 -2.394 -3.700", "O -0.411 -1.098 -0.305", "O -0.909 1.474 -2.783", "H 2.132 1.299 -1.125", "H 1.537 2.328 1.525", "H 0.611 3.494 -0.389", "H -1.706 1.985 0.207", "H -2.926 1.332 2.573", "H -0.682 1.727 3.475", "H -1.981 -1.198 2.639", "H 0.249 -2.725 2.694", "H 0.967 -0.821 3.988", "H -1.162 -1.867 -3.217", "H 2.308 -0.255 1.790", "H -1.069 -0.979 -1.118", "H 0.329 -2.133 -3.226", "H 0.592 1.066 -1.606", "H -0.883 -0.876 0.536", "H -1.366 0.609 -2.609", "H -0.665 1.444 -3.720"]}, "run_times": ["search by a learned potential (OrbMol-v2) plus a model of solvation (32 atoms): 1,066 s on 32 vCPUs (AMD EPYC).", "convergence of saddles, with the descents to their ends, by B3LYP-D4 in C-PCM water, in PySCF, 11 runs (32 atoms): 656 to 1,437 s each on 16 vCPUs (AMD EPYC, Intel Xeon).", "relaxation of the lowest candidates by B3LYP-D4 in C-PCM water, in PySCF, 10 runs (32 atoms): 424 to 1,170 s each on 16 vCPUs (AMD EPYC, Intel Xeon).", "vibrations by B3LYP-D4 in C-PCM water, in PySCF, 15 runs (32 atoms): 913 to 1,662 s each on 32 vCPUs (AMD EPYC, Intel Xeon).", "def2-TZVPD single points in PySCF, in four functionals in SMD water, and in ωB97M-V also in C-PCM and a vacuum, 20 runs (32 atoms): 894 to 1,445 s each on 8 vCPUs (AMD EPYC, Intel Xeon).", "search by a learned potential (OrbMol-v2) plus a model of solvation, 3 runs (12 to 22 atoms): 161 to 356 s each on 16 vCPUs (AMD EPYC).", "relaxation of the lowest candidates by B3LYP-D4 in C-PCM water, in PySCF, 2 runs (20 to 22 atoms): 271 to 548 s each on 8 vCPUs (AMD EPYC).", "vibrations by B3LYP-D4 in C-PCM water, in PySCF, 2 runs (20 to 22 atoms): 502 to 565 s each on 16 vCPUs (AMD EPYC).", "relaxation of the lowest candidates by B3LYP-D4 in C-PCM water, in PySCF, 2 runs (2 to 12 atoms): 12 to 105 s each on 4 vCPUs (AMD EPYC).", "vibrations by B3LYP-D4 in C-PCM water, in PySCF, 2 runs (2 to 12 atoms): 7 to 189 s each on 4 vCPUs (AMD EPYC).", "search by a learned potential (OrbMol-v2) plus a model of solvation (2 atoms): 11 s on 4 vCPUs (AMD EPYC).", "def2-TZVPD single points in PySCF, in four functionals in SMD water, and in ωB97M-V also in C-PCM and a vacuum, 4 runs (2 to 22 atoms): 11 to 771 s each on 4 vCPUs (AMD EPYC, Intel Xeon)."]}